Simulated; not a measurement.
{"formula": "Ac2Pu2O7", "space_group": "Fd-3m", "property": "electric field gradients and quadrupole couplings", "method": {"name": "r²SCAN+U (U = 1 eV on Pu)", "program": "dft", "known_error": "In our tests on 74 crystals, none a known magnet or with a U, 83 quadrupole couplings lay typically 10% from the measured ones, but small ones can be far off, and in four salts with nearly degenerate d orbitals Fe's Mössbauer splittings were mostly 1.6 to 3 times too large."}, "notes": ["The gradients are for atoms at rest. Vzz is the tensor's principal value of largest size. A coupling is the size of eQVzz/h, for the isotope's tabulated quadrupole moment Q (Stone, IAEA, INDC(NDS)-0833, 2021). A site's number counts its element's sites in the structure's order.", "Spin–orbit coupling is left out, which can move the gradients at and beside Pu. In our tests it moved some heavy elements' by next to nothing, and Bi's in Bi₂Se₃ by over half.", "We haven't compared a gradient at Ac with measurement, so the known error doesn't cover it.", "The remaining notes are on the crystal's structure and ground state.", "With spin–orbit coupling a gap in r²SCAN+U is usually too narrow, so it needn't be nearer the real one than the gap without.", "r²SCAN+U can choose the wrong magnetic order, or give one to a crystal that really has none."], "caution": "The crystal's structure or ground state is in some doubt; see the notes after the results.", "values": {"sites": {"Ac": {"Vzz_1e21_V_per_m2": -29.1, "asymmetry": 0.24}, "Pu": {"Vzz_1e21_V_per_m2": null}, "O1": {"Vzz_1e21_V_per_m2": -0.034, "asymmetry": 0.0, "Vzz_axis": "along ⟨100⟩", "isotope": "17O", "quadrupole_coupling_size_MHz": 0.021, "highest_NQR_line_MHz": 0.006}, "O2": {"Vzz_1e21_V_per_m2": -1.24, "asymmetry": 0.54, "isotope": "17O", "quadrupole_coupling_size_MHz": 0.765, "highest_NQR_line_MHz": 0.218}}}, "structure": {"origin_choice": 2, "cell": {"a": 11.361}, "sites": [["Ac", "16c", 0, 0, 0], ["Pu", "16d", 0.5, 0.5, 0.5], ["O", "8a", 0.125, 0.125, 0.125], ["O", "48f", 0.4121, 0.125, 0.125]], "relaxed_in": "r²SCAN+U (U = 1 eV on Pu)", "starting_structure": "a calculated one from the Alexandria database"}, "ground_state": {"method": "r²SCAN+U", "program": "dft", "energy_above_hull_meV_per_atom": 0, "magnetic_order": "ferromagnetic"}, "notes_on_the_results": {"notes": ["In 10²¹ V/m², Vzz comes out as +70.0 (asymmetry 0.32) at Pu. That isn't given as a value, since the f shell may be partly filled, and this calculation can't be relied on for which of its orbitals are filled.", "By Löwdin's projections, O1's p orbital along the axis of Vzz holds 1.62 electrons, and the two across it 1.62 each on average; O2's p orbital along the axis of Vzz holds 1.63 electrons, and the two across it 1.60 each on average. These counts move charge from anions to cations, so they compare only between sites with like neighbours, and to about 0.03 electron. In our tests an imbalance of under 0.2 electron followed the gradient poorly.", "The structure's symmetry would allow no gradient at O1, but the ordered orbitals break that symmetry.", "The gradients are those of the magnetic state, whose order, uneven filling of the orbitals or slight distortion can give a site a gradient or an asymmetry that the structure's symmetry forbids. Where it makes a site's atoms differ, the largest is given. Vzz runs from −1.24 to +0.94 at O2. An NQR line leaves out the hyperfine field of that order, which would split it.", "The remaining notes are on the crystal's structure and ground state.", "The ground state's moments on plutonium are the spins alone, without the orbital moments that spin–orbit coupling brings. The real moments on plutonium, and their order, may be quite different, or they may vanish.", "An order of the f orbitals shifts atoms by up to 0.03 Å, which is averaged out in the structure that is given.", "The electrons with a U may settle in several states, and this is the lowest that a search found in this cell."]}, "run_times": {"this_property": ["r²SCAN+U single point with electric field gradients (22 atoms, 128 k-points, spin-polarised): 46 s on 16 vCPUs (AMD EPYC).", "r²SCAN+U single point (22 atoms, 128 k-points, spin-polarised): 61 s on 16 vCPUs (Intel Xeon).", "Together these used 29 vCPU-minutes."]}}